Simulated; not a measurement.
{"formula": "CuPtWO6", "space_group": "Pc", "property": "Bader charges", "method": {"name": "r²SCAN+U (U = 3 eV on Cu and 3 eV on W), with Bader's analysis of the density", "program": "our DFT code", "known_error": "In our tests on over 100 crystals, our DFT code's and VASP's mean charges of an element differed by 0.01 e in the median, and by about 0.3 e at most, in perchlorates, where our DFT code's match a calculation with all the electrons."}, "notes": ["A Bader charge is not an oxidation state: in a salt it's usually smaller, and in an alloy it also counts how the atoms share the space.", "Our own script averages the atoms' charges, and gives any maximum of the density on a bond between two like atoms of a non-metal or metalloid to those atoms.", "The values leave out spin–orbit coupling.", "The remaining notes are on the crystal's structure and ground state.", "In our tests on ten oxides and oxychlorides of divalent Cu, the gap in r²SCAN with a U missed measured ones by 0.4 eV on average, and was from 1.0 too narrow to 0.4 too wide.", "r²SCAN+U can choose the wrong magnetic order, or give one to a crystal that really has none.", "Where Cu is beyond divalent, the gap and the moments can be false: r²SCAN with a U gave both to LaCuO₃, whose films are paramagnetic metals (Wang et al., arXiv:2504.07369, 2025).", "With a U, an order of the d orbitals can distort a crystal far more than it really does."], "values": {"mean_charges_e": {"Cu": 1.33, "Pt": 1.76, "W": 3.18, "O": -1.05}, "mean_basin_volumes_Å3": {"Cu": 8.8, "Pt": 12.2, "W": 8.7, "O": 11.4}}, "structure": {"cell": {"a": 4.626, "b": 4.642, "c": 10.158, "beta": 115.61}, "sites": [["Cu", "2a", 0, 0.2504, 0], ["Pt", "2a", 0.3257, 0.2359, 0.3307], ["W", "2a", 0.6668, 0.2601, 0.6694], ["O", "2a", 0.0201, 0.0716, 0.8258], ["O", "2a", 0.3202, 0.4413, 0.5042], ["O", "2a", 0.3793, 0.0267, 0.1722], ["O", "2a", 0.6066, 0.4718, 0.8104], ["O", "2a", 0.6952, 0.0695, 0.5059], ["O", "2a", 0.9656, 0.433, 0.1639]], "relaxed_in": "r²SCAN+U (U = 3 eV on Cu and 3 eV on W)", "starting_structure": "a calculated one from the Alexandria database"}, "ground_state": {"method": "r²SCAN+U", "program": "our DFT code", "energy_above_hull_meV_per_atom": 70, "magnetic_order": "antiferromagnetic"}, "notes_on_the_results": {"notes": ["The remaining notes are on the crystal's structure and ground state.", "The crystal's relaxation began in space group P4_2nm with 18 atoms in the primitive cell, and didn't keep that symmetry."]}, "run_times": {"this_property": ["Our DFT code, r²SCAN+U single point with Bader charges (36 atoms, 96 k-points, spin-polarised): 1.8 min on 16 vCPUs (AMD EPYC)."]}}